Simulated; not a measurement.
{"formula": "K2MnCl2F2", "space_group": "I4/mmm", "property": "electric field gradients and quadrupole couplings", "method": {"name": "r²SCAN+U (U = 1.7 eV on Mn)", "program": "dft", "known_error": "In our tests on 74 crystals, none a known magnet or with a U, 83 quadrupole couplings lay typically 10% from the measured ones, but small ones can be far off, and in four salts with nearly degenerate d orbitals Fe's Mössbauer splittings were mostly 1.6 to 3 times too large."}, "notes": ["The gradients are for atoms at rest. Vzz is the tensor's principal value of largest size. A coupling is the size of eQVzz/h, for the isotope's tabulated quadrupole moment Q (Stone, IAEA, INDC(NDS)-0833, 2021).", "The gradients are those of the magnetic state, whose order, uneven filling of the orbitals or slight distortion can give a site a gradient or an asymmetry that the structure's symmetry forbids. Where it makes a site's atoms differ, the largest is given. An NQR line leaves out the hyperfine field of that order, which would split it.", "The remaining notes are on the crystal's structure and ground state.", "In our tests on five chlorides and bromides, the gap in r²SCAN with a U was up to 1.5 eV too narrow. We have tested no fluoride, whose gap may be several eV too narrow.", "r²SCAN+U can choose the wrong magnetic order, or give one to a crystal that really has none."], "structure": {"cell": {"a": 4.322, "c": 15.424}, "sites": [["K", "4e", 0, 0, 0.3717], ["Mn", "2a", 0, 0, 0], ["Cl", "4e", 0, 0, 0.163], ["F", "4c", 0, 0.5, 0]], "relaxed_in": "r²SCAN+U (U = 1.7 eV on Mn)", "starting_structure": "a calculated one from the Alexandria database"}, "values": {"sites": {"K": {"Vzz_1e21_V_per_m2": 1.03, "asymmetry": 0.0, "isotope": "39K", "quadrupole_coupling_size_MHz": 1.5, "highest_NQR_line_MHz": 0.749}, "Mn": {"Vzz_1e21_V_per_m2": -0.187, "asymmetry": 0.0, "isotope": "55Mn", "quadrupole_coupling_size_MHz": 1.49, "highest_NQR_line_MHz": 0.448}, "Cl": {"Vzz_1e21_V_per_m2": 5.13, "asymmetry": 0.0, "Vzz_axis": "along c (towards a neighbouring Mn)", "isotope": "35Cl", "quadrupole_coupling_size_MHz": 10.1, "highest_NQR_line_MHz": 5.07}, "F": {"Vzz_1e21_V_per_m2": 6.63, "asymmetry": 0.19}}}, "ground_state": {"method": "r²SCAN+U", "program": "dft", "energy_above_hull_meV_per_atom": 0, "magnetic_order": "antiferromagnetic"}, "notes_on_the_results": {"notes": ["By Löwdin's projections, Cl's p orbital along the axis of Vzz holds 1.87 electrons, and the two across it 1.94 each on average. These counts move charge from anions to cations, so they compare only between sites with like neighbours, and to about 0.03 electron. In our tests an imbalance of under 0.2 electron followed the gradient poorly."]}, "run_times": {"this_property": ["r²SCAN+U single point with electric field gradients (14 atoms, 144 k-points, spin-polarised): 15 s on 16 vCPUs (Intel Xeon).", "r²SCAN+U single point (14 atoms, 144 k-points, spin-polarised): 19 s on 16 vCPUs (AMD EPYC).", "Together these used 9.1 vCPU-minutes."]}}